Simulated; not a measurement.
{"formula": "Cs2Pr2PaSe6", "space_group": "C2/m", "property": "relaxed structure and formation energy", "method": {"name": "r²SCAN+rVV10", "program": "our DFT code", "known_error": "On compounds of Pa to Cm in our tests, with or without rVV10, it missed over 50 measured formation enthalpies by 0.07 to 0.08 eV per atom and 147 volumes by 2.2% on average. Its competing phases and elements may have used any of our builds. Put on one zero, their energies agreed within 0.13 meV per atom in nine of ten, but about one magnetic run in fifty ended in another state."}, "notes": ["A learned potential took the relaxation's first steps, and DFT finished it. No distortion of lower symmetry was looked for, except any that an order of spins or orbitals brings, so the crystal may be unstable against one.", "The values with spin–orbit coupling rest on a further run, with no atom moved and the spins started along c. All the others leave it out. With Pa to Cm we haven't tested the coupling's effect on the formation energy against measurement, and it can differ much between functionals and between programs.", "The hull is built from a list of measured and predicted phases of these elements, in the same method. Most of those were relaxed by a learned potential and then loosely by DFT, which in a few left the potential's cell as it was.", "A label such as Se1 counts that element's sites, in the structure's order.", "The formation energy is relative to bcc Cs, double hcp Pr, tetragonal Pa and trigonal Se.", "Our list of phases has no other structure of this formula, so none was compared.", "Few compounds of Pa have been made, so a missing competing phase is likelier than usual.", "Pr is calculated as trivalent, with its 4f electrons held in the core, so their moment and levels are left out. Its PAW file is pslibrary's, regenerated with an added f projector that was set by agreement with VASP.", "Holding 4f in the core leaves false steps in formation energy from one lanthanide to the next. The energy above the hull mostly cancels these steps. A frozen 4f shell overstates the lanthanides' contraction. In our r²SCAN tests against measured cells, insulators' volumes were typically 2% too large with Pr or Nd and 1 to 2% too small with Dy to Tm, against 0.5% too large with Y, La or Lu.", "A partly filled 5f shell has several states in r²SCAN, and a calculation can end in one that is up to 0.1 eV per atom above the lowest, with another gap and another ranking of the magnetic orders.", "The moments on protactinium are the spins alone, without the orbital moment, which opposes the spin and is usually as large or larger. The real moments on protactinium, and their order, may be quite different, or they may vanish.", "Protactinium has no stable isotope, so this crystal is radioactive.", "In our tests on compounds of Th, Pa and U, spin–orbit coupling's change in the formation energy was up to 0.08 eV per atom more positive in VASP than in our DFT code.", "Its values with spin–orbit coupling are our DFT code's without it, plus the changes that VASP finds in r²SCAN, since our DFT code can't add it with our PAW files that hold 4f electrons in the core.", "r²SCAN+rVV10 can choose the wrong magnetic order, or give one to a crystal that really has none."], "caution": "Some of these results are doubtful; see the notes after them.", "values": {"formation_energy_eV_per_atom": -1.917, "energy_above_hull_meV_per_atom": 13, "band_gap_eV": 0.67, "gap_is_direct": false, "least_direct_gap_eV": 0.7, "density_g_per_cm3": 5.11, "volume_Å3_per_atom": 36.97, "magnetic_order_without_4f_moments": "ferromagnetic", "kind_of_order_is_decided_in_this_method": false, "net_moment_without_4f_moments_μB_per_formula_unit": 1.0, "formation_energy_with_spin_orbit_eV_per_atom": -1.904, "band_gap_with_spin_orbit_eV": 0.58, "dimensions_of_bonding": 3, "is_polar": false, "nearest_neighbours_Å": {"Pa–Se": 2.87, "Pr–Se": 2.99, "Cs–Se": 3.61}, "neighbours": {"Cs": "6 Se (2 at 3.61, 2 at 3.62 and 2 at 3.64 Å)", "Pr": "6 Se at 2.99 Å [PrSe₆ octahedron, angles 84 to 94°]", "Pa": "6 Se (2 at 2.87 and 4 at 2.88 Å) [PaSe₆ octahedron]", "Se1": "1 Pa at 2.87 Å, 2 Pr at 2.99 Å and 2 Cs at 3.61 Å", "Se2": "1 Pa at 2.88 Å, 2 Pr at 2.99 Å and 2 Cs at 3.62 and 3.64 Å"}, "lowest_mixture_of_other_formulas": [{"formula": "CsPrSe2", "space_group": "P6_3/mmc", "share_of_atoms": 0.485, "formation_energy_eV_per_atom": -2.025, "structure_is_by_analogy": true}, {"formula": "Cs2Pa2Se5", "space_group": "Cmce", "share_of_atoms": 0.273, "formation_energy_eV_per_atom": -1.666, "structure_is_from": "Alexandria"}, {"formula": "Pr2PaSe5", "space_group": "Pnma", "share_of_atoms": 0.242, "formation_energy_eV_per_atom": -2.035, "structure_is_by_analogy": true}], "energy_above_that_mixture_meV_per_atom": 13}, "structure": {"cell": {"a": 7.461, "b": 12.872, "c": 8.842, "beta": 106.71}, "sites": [["Cs", "4g", 0, 0.1702, 0], ["Pr", "4h", 0, 0.3337, 0.5], ["Pa", "2c", 0, 0, 0.5], ["Se", "4i", 0.2563, 0, 0.3119], ["Se", "8j", 0.225, 0.1609, 0.6884]], "relaxed_in": "r²SCAN+rVV10", "before_relaxation": {"source": "a calculated one from the Alexandria database", "space_group": "C2/m", "cell": {"a": 7.518, "b": 12.948, "c": 8.968, "beta": 106.64}, "sites": [["Cs", "4g", 0, 0.1699, 0], ["Pr", "4h", 0, 0.3336, 0.5], ["Pa", "2c", 0, 0, 0.5], ["Se", "4i", 0.2546, 0, 0.3148], ["Se", "8j", 0.2233, 0.1601, 0.6858]]}}, "notes_on_the_results": {"notes": ["Through its 6 Se, Pr shares edges with 3 Pr and 3 Pa. Through its 6 Se, Pa shares edges with 6 Pr. That count leaves out Cs.", "The magnetic order is undecided, since the lowest states are too close to rank with confidence.", "The band gap is indirect, from Γ to the zone-boundary point k = (0, 1, 0). Both edges of the gap belong to the majority spin. The least direct gap within one spin lies at the zone-boundary point k = (0, 1, 0). r²SCAN puts the filled 5f levels of protactinium too high and the empty ones too low, so the real gap may be much wider than r²SCAN's. Here k is in the reciprocal axes of the conventional cell.", "In VASP's r²SCAN, the gap with spin–orbit coupling is 0.67 eV, against 0.76 eV without it."]}, "run_times": {"relaxation_and_ground_state": ["The learned potential PET-OMat, first guess at the structure, which DFT may not use (11 atoms): 7 s on 4 vCPUs (AMD EPYC).", "Our DFT code, r²SCAN+rVV10 single point, 6 runs (11 atoms): from 10 s (30 k-points, light settings) to 21 s (36 k-points, spin-polarised, light settings) on 4 vCPUs (Intel Xeon), summing to 1.8 min.", "Our DFT code, r²SCAN+rVV10 single point, 7 runs (spin-polarised): from 9 s (11 atoms, 42 k-points, light settings) to 75 s (11 atoms, 128 k-points) on 16 vCPUs (Intel Xeon), summing to 3.4 min.", "Our DFT code, r²SCAN+rVV10 relaxation, 3 runs (spin-polarised): from 18 s (11 atoms, 48 k-points, 6 steps) to 46 s (22 atoms, 50 k-points, 2 steps) on 16 vCPUs, summing to 84 s.", "Our DFT code, r²SCAN+rVV10 single point with band energies, 2 runs (11 atoms, 100 k-points, spin-polarised): 26 s (bands at 21 k-points) and 34 s (bands at 119 k-points) on 16 vCPUs (Intel Xeon)."]}}